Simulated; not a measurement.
{"material": "amorphous SiO₂/largely crystalline HfO₂ with an oxide layer of La", "family": "dipole layers between amorphous silica and largely crystalline hafnia", "design": {"dopant": "La", "codopant": null, "share": 50}, "added_cations_1e14_per_cm2": {"La": 7.26}, "method": "Learned potentials made this structure. NEP89 quenched the two films, and PET-MAD relaxed them, and then, with every mass set to 25 u, melted the middle of the stack at 5000 K, held it at 3200 K for 4.5 ps, cooled it to 1400 K in 9 ps and then to 100 K, and relaxed it. r²SCAN at 500 eV (PAW, Γ point, dipole correction) then relaxed it for up to 12 steps, towards 0.12 eV/Å. Atoms tagged 0 stayed where the potentials put them, and those tagged 2 moved as one body. The undoped stacks' and crystalline oxides' values were calculated beforehand in the DFT code, with the same PAW files. A threshold shift is the vacuum step of a blank, which is the same stack with a layer of HfO₂, less this stack's.", "check_against_measurements": "This method missed its check: for six elements, differences between mean shifts were 0.32 V off, where 0.25 was allowed and predicting no change gives 0.44. That supports a large change's direction, and not its size. The other quantities are unchecked.", "limits": "There is no silicon channel, gate metal or fixed charge, and the layer was put at the interface by hand. The potentials have no explicit long-range electrostatics. PET-MAD's energies favour large dipoles more than r²SCAN's do, so it probably exaggerates differences between layers. The slab's free faces can set its gap. The melt's height is fixed by an assumed volume for each oxide, which the added thickness mostly repeats.", "note": "This is one small glass. Its step scatters from glass to glass by 0.6 to 1.2 V, depending on the layer, so only the mean of many is a prediction. A state's shares are as the DFT code divides it among the atoms, and another division would give other shares.", "zero_of_the_shifts": "The blank only adds HfO₂ to HfO₂, which should shift nothing, yet its vacuum step lies 0.26 ± 0.05 V from that of the stack with no layer, for an unknown cause. So the zero of these shifts is unsure by about that much, and those from the blank were mostly more negative than the measured ones.", "threshold_shift_of_all_cells_V": {"mean": -0.573, "standard_error": 0.06, "cells": 127, "mean_from_the_stack_with_no_layer": -0.309}, "r2SCAN": {"vacuum_step_hafnia_less_silica_eV": -1.301, "slab_gap_eV": 3.825, "highest_filled_state_shares": {"Si": 0.0, "O": 0.91, "Hf": 0.03, "La": 0.05}, "lowest_empty_state_shares": {"Si": 0.0, "O": 0.17, "Hf": 0.14, "La": 0.69}, "threshold_shift_V": -1.101, "largest_force_left_eV_per_angstrom": 0.251, "dopants": {"La": {"effective_coordination_number": 5.12, "oxygen_bond_angstrom": 2.403, "share_of_its_oxygens_on_Si": 0.56, "share_of_its_oxygens_on_Hf": 0.59}}, "Si_O_Si_bridges": 40, "oxygens_on_one_Si": 17, "O_O_bonds": 0}, "structure_from_the_learned_potentials": {"cell_angstrom": [10.5, 10.5, 29.0], "elements": "Si O O O O O Si Si Si O O Si O O O O Si O Si O O Si Si O O O Si O O Si O O Si Si O Si O Si O O Si Si Si O O O O O Si O O O O O O O O O Si O O O Si O Si O Si O O O Si O Hf Hf Hf O O O O O O O O O O O O Hf Hf Hf O O Hf Hf Hf O Hf Hf O Hf Hf O O O O O Hf O O O Hf Hf O Hf O O O Hf O Hf O O O O O O O O Hf O O O O O O Hf Hf Hf O Hf O O O O O O O La O La O O La La O La O O O O La La O La", "tags": "11100010111010010101100000010100011110001100100101010010101101101001010122221122211221111112112221212121112211112111221221111222221221212221112211111111111111111111", "positions_angstrom": [[6.744, 4.166, 12.008], [9.104, 5.063, 9.606], [4.661, 9.815, 9.951], [1.648, 9.165, 5.432], [3.771, 7.743, 5.054], [7.476, 1.032, 5.695], [2.735, 7.919, 13.532], [8.667, 5.42, 8.108], [6.794, 4.885, 14.736], [9.875, 0.77, 12.626], [6.008, 4.21, 10.517], [5.131, 8.196, 5.841], [6.452, 2.64, 12.324], [7.151, 5.95, 7.988], [3.136, 3.356, 6.997], [8.409, 7.587, 11.702], [9.757, 3.975, 6.086], [7.965, 6.02, 14.766], [4.71, 3.02, 6.969], [3.958, 2.615, 10.892], [1.909, 4.326, 9.155], [0.182, 9.459, 6.048], [2.316, 7.725, 5.75], [6.136, 0.165, 7.717], [9.752, 8.157, 5.71], [8.655, 4.036, 7.274], [6.038, 0.501, 6.157], [3.34, 8.621, 12.142], [9.465, 2.635, 5.28], [9.647, 4.385, 10.949], [4.958, 1.707, 6.031], [1.26, 6.576, 5.331], [10.224, 6.617, 5.895], [4.323, 8.503, 10.857], [10.414, 7.371, 17.601], [5.391, 2.713, 10.098], [6.25, 9.857, 20.009], [5.891, 5.716, 6.999], [1.317, 1.88, 8.299], [0.708, 3.971, 6.803], [6.102, 10.43, 9.365], [3.08, 2.121, 12.231], [0.189, 0.71, 8.457], [9.818, 6.382, 7.467], [6.965, 9.358, 12.95], [0.458, 9.828, 7.624], [9.933, 0.17, 5.332], [6.288, 1.356, 10.129], [9.016, 1.282, 6.048], [1.718, 1.469, 11.632], [6.062, 6.858, 5.825], [10.446, 0.413, 10.018], [9.345, 1.273, 7.669], [4.539, 5.926, 7.891], [3.548, 7.467, 9.784], [2.402, 7.455, 7.36], [6.535, 4.738, 19.761], [9.585, 5.311, 5.157], [0.132, 1.36, 11.337], [0.348, 5.26, 11.595], [4.741, 8.423, 7.412], [5.693, 7.773, 11.308], [8.866, 7.764, 17.376], [5.104, 2.772, 8.513], [7.158, 8.548, 11.516], [5.697, 9.625, 5.334], [1.774, 3.389, 7.868], [10.011, 2.815, 10.886], [5.662, 4.224, 6.399], [5.607, 5.334, 15.756], [3.788, 7.325, 8.167], [7.218, 9.489, 10.122], [4.415, 4.645, 23.506], [7.915, 9.897, 23.524], [6.164, 1.98, 22.41], [7.915, 0.865, 22.132], [8.359, 4.534, 11.988], [9.203, 4.622, 19.715], [6.166, 8.603, 23.894], [4.416, 3.392, 21.921], [7.918, 8.647, 21.939], [3.206, 3.325, 15.577], [8.67, 8.541, 15.967], [6.162, 5.792, 23.939], [6.161, 0.546, 23.946], [3.421, 1.484, 17.825], [6.133, 2.102, 20.279], [2.283, 4.745, 14.504], [4.194, 1.826, 19.57], [4.667, 8.866, 19.655], [6.3, 0.314, 15.455], [4.415, 0.864, 22.124], [7.417, 1.905, 16.581], [0.652, 3.732, 19.866], [4.414, 9.899, 23.521], [0.914, 0.866, 22.125], [0.914, 4.646, 23.512], [7.877, 2.992, 19.616], [4.417, 8.644, 21.938], [4.353, 4.28, 16.956], [7.913, 4.644, 23.51], [5.998, 7.126, 20.274], [2.664, 0.549, 23.942], [0.608, 2.951, 18.082], [4.031, 3.869, 18.974], [0.377, 4.931, 14.765], [2.666, 7.235, 22.419], [9.661, 3.353, 23.885], [9.622, 2.089, 20.309], [8.18, 3.425, 17.644], [4.603, 5.508, 19.96], [0.94, 7.536, 19.474], [9.668, 8.605, 23.895], [7.891, 6.282, 19.641], [7.911, 1.002, 18.456], [2.361, 2.276, 20.292], [7.915, 6.12, 22.126], [9.664, 1.983, 22.414], [1.619, 0.234, 16.125], [9.666, 7.236, 22.42], [2.666, 5.793, 23.939], [5.545, 2.663, 16.915], [10.256, 9.597, 19.473], [2.205, 8.471, 18.114], [8.134, 6.282, 17.603], [2.666, 3.353, 23.877], [0.91, 3.393, 21.928], [9.666, 0.548, 23.946], [2.665, 1.982, 22.408], [7.914, 3.393, 21.924], [1.142, 5.524, 19.131], [9.664, 5.793, 23.94], [0.916, 6.118, 22.125], [3.666, 8.298, 14.86], [0.915, 8.643, 21.938], [8.264, 10.062, 19.785], [0.914, 9.9, 23.52], [6.165, 7.235, 22.418], [6.163, 3.351, 23.879], [3.409, 7.578, 16.899], [9.601, 7.134, 20.348], [4.959, 8.736, 17.431], [4.416, 6.118, 22.121], [2.665, 8.605, 23.892], [4.398, 6.225, 18.116], [3.779, 1.221, 13.314], [2.818, 6.298, 13.231], [10.017, 4.757, 17.019], [2.627, 3.615, 12.786], [6.378, 8.568, 15.301], [6.127, 5.074, 13.194], [7.34, 3.362, 14.944], [0.027, 10.155, 14.841], [2.72, 5.143, 10.961], [8.005, 8.451, 18.594], [3.892, 1.018, 15.672], [1.163, 8.248, 13.752], [2.97, 7.162, 20.303], [2.793, 5.775, 16.16], [8.89, 1.161, 15.411], [9.674, 6.556, 13.3], [1.322, 0.576, 18.504], [3.47, 10.379, 19.784], [7.588, 1.129, 13.382]]}, "structure_after_r2SCAN": {"cell_angstrom": [10.5, 10.5, 29.0], "elements": "Si O O O O O Si Si Si O O Si O O O O Si O Si O O Si Si O O O Si O O Si O O Si Si O Si O Si O O Si Si Si O O O O O Si O O O O O O O O O Si O O O Si O Si O Si O O O Si O Hf Hf Hf O O O O O O O O O O O O Hf Hf Hf O O Hf Hf Hf O Hf Hf O Hf Hf O O O O O Hf O O O Hf Hf O Hf O O O Hf O Hf O O O O O O O O Hf O O O O O O Hf Hf Hf O Hf O O O O O O O La O La O O La La O La O O O O La La O La", "tags": "11100010111010010101100000010100011110001100100101010010101101101001010122221122211221111112112221212121112211112111221221111222221221212221112211111111111111111111", "positions_angstrom": [[6.71, 4.419, 11.775], [9.107, 5.092, 9.586], [4.636, 9.93, 9.871], [1.648, 9.165, 5.432], [3.771, 7.743, 5.054], [7.476, 1.032, 5.695], [2.726, 8.104, 13.339], [8.667, 5.42, 8.108], [6.836, 5.012, 14.543], [9.778, 0.904, 12.517], [5.905, 4.488, 10.32], [5.131, 8.196, 5.841], [6.257, 2.877, 11.925], [7.151, 5.95, 7.988], [3.136, 3.356, 6.997], [8.283, 7.645, 11.679], [9.757, 3.975, 6.086], [8.233, 5.822, 14.633], [4.71, 3.02, 6.969], [3.916, 2.689, 10.755], [1.872, 4.369, 9.115], [0.182, 9.459, 6.048], [2.316, 7.725, 5.75], [6.136, 0.165, 7.717], [9.752, 8.157, 5.71], [8.655, 4.036, 7.274], [6.038, 0.501, 6.157], [3.247, 8.884, 11.988], [9.465, 2.635, 5.28], [9.707, 4.436, 10.907], [4.958, 1.707, 6.031], [1.26, 6.576, 5.331], [10.224, 6.617, 5.895], [4.278, 8.644, 10.78], [10.424, 7.85, 17.219], [5.459, 2.8, 10.145], [6.292, 10.42, 19.572], [5.891, 5.716, 6.999], [1.317, 1.88, 8.299], [0.708, 3.971, 6.803], [6.104, 10.495, 9.331], [3.084, 2.21, 12.114], [0.189, 0.71, 8.457], [9.818, 6.382, 7.467], [6.895, 9.586, 12.8], [0.458, 9.828, 7.624], [9.933, 0.17, 5.332], [6.353, 1.404, 10.085], [9.016, 1.282, 6.048], [1.722, 1.444, 11.65], [6.062, 6.858, 5.825], [10.452, 0.415, 10.011], [9.345, 1.273, 7.669], [4.539, 5.926, 7.891], [3.549, 7.531, 9.762], [2.402, 7.455, 7.36], [6.628, 5.299, 19.432], [9.585, 5.311, 5.157], [0.151, 1.422, 11.274], [0.36, 5.368, 11.526], [4.741, 8.423, 7.412], [5.611, 7.898, 11.299], [8.9, 8.226, 16.915], [5.104, 2.772, 8.513], [7.086, 8.654, 11.458], [5.697, 9.625, 5.334], [1.774, 3.389, 7.868], [10.126, 2.886, 10.788], [5.662, 4.224, 6.399], [5.756, 5.584, 15.603], [3.788, 7.325, 8.167], [7.198, 9.504, 10.033], [4.506, 5.365, 23.126], [8.007, 10.617, 23.144], [6.256, 2.7, 22.029], [8.006, 1.585, 21.752], [8.355, 4.503, 11.877], [9.289, 5.234, 19.241], [6.258, 9.323, 23.513], [4.507, 4.112, 21.541], [8.01, 9.366, 21.559], [3.626, 3.656, 15.115], [8.731, 8.75, 15.386], [6.254, 6.512, 23.559], [6.253, 1.266, 23.565], [3.237, 2.472, 17.4], [6.235, 2.725, 19.943], [2.392, 4.96, 14.266], [4.35, 2.428, 19.07], [4.682, 9.436, 19.252], [6.302, 0.625, 15.287], [4.506, 1.584, 21.744], [7.434, 2.178, 16.397], [0.81, 4.351, 19.481], [4.506, 10.619, 23.141], [1.006, 1.586, 21.745], [1.006, 5.366, 23.132], [7.984, 3.544, 19.246], [4.509, 9.364, 21.558], [4.387, 4.587, 16.729], [8.005, 5.364, 23.13], [6.113, 7.745, 19.897], [2.756, 1.269, 23.562], [0.66, 3.569, 17.705], [4.081, 4.469, 18.766], [0.496, 5.103, 14.528], [2.758, 7.954, 22.038], [9.753, 4.073, 23.505], [9.79, 2.81, 19.955], [8.174, 3.864, 17.235], [4.762, 6.073, 19.664], [0.984, 8.165, 19.097], [9.759, 9.325, 23.515], [7.975, 6.808, 19.277], [8.102, 1.539, 18.273], [2.466, 2.89, 19.924], [8.007, 6.84, 21.746], [9.756, 2.703, 22.033], [1.629, 0.708, 15.864], [9.758, 7.956, 22.04], [2.758, 6.513, 23.559], [5.603, 2.894, 17.124], [10.341, 10.146, 19.078], [2.174, 8.952, 17.665], [8.081, 6.83, 17.245], [2.758, 4.073, 23.497], [1.002, 4.112, 21.547], [9.757, 1.268, 23.566], [2.756, 2.702, 22.028], [8.006, 4.113, 21.544], [1.27, 6.173, 18.861], [9.756, 6.513, 23.559], [1.008, 6.837, 21.745], [3.693, 8.479, 14.627], [1.007, 9.363, 21.558], [8.32, 10.446, 19.444], [1.006, 10.62, 23.14], [6.257, 7.955, 22.038], [6.255, 4.071, 23.498], [3.378, 7.874, 16.636], [9.59, 7.831, 19.96], [4.867, 9.196, 17.084], [4.508, 6.838, 21.741], [2.756, 9.325, 23.512], [4.528, 6.686, 17.794], [3.897, 1.378, 13.178], [2.875, 6.494, 12.994], [9.954, 5.226, 16.631], [2.579, 3.706, 12.611], [6.329, 8.885, 15.151], [6.196, 5.315, 13.013], [7.038, 3.4, 14.672], [0.056, 10.438, 14.632], [2.879, 5.168, 10.8], [8.055, 9.138, 17.97], [3.894, 1.315, 15.519], [1.168, 8.41, 13.631], [3.067, 7.923, 19.923], [2.839, 5.989, 15.961], [8.857, 1.4, 15.211], [9.767, 6.744, 13.134], [1.318, 1.268, 18.2], [3.571, 11.028, 19.156], [7.468, 1.372, 13.176]]}, "run_times": ["melt and quench of 2 cells with the learned potential PET-MAD, 64 runs (164 atoms): 2,375 to 5,383 s each on 4 vCPUs (AMD EPYC, Intel Xeon).", "r²SCAN relaxation, 128 runs (164 atoms): 133 to 978 s each on 16 vCPUs (AMD EPYC, Intel Xeon).", "HSE06 single point, 4 runs (164 atoms): 462 to 799 s each on 16 vCPUs (AMD EPYC, Intel Xeon)."]}